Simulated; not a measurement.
{"reaction": "[La(H₂O)₉]³⁺ + H₂PO₄⁻ ⇌ [La(H₂PO₄)(H₂O)₈]²⁺ + H₂O", "what": "Binding of H₂PO₄⁻, to give La(III) with 1 × phosphate, at a net charge of +2", "ligand": {"name": "phosphate", "as_a_neutral_molecule": "H₃PO₄", "SMILES_without_its_movable_protons,_and_with_its_donors_numbered": "[O-:1]P([O-:2])([O-:3])=[O:4]"}, "about": "An equilibrium in water at 25 °C and infinite dilution, of the sort that decides what wet etches, cleans and polishes dissolve and keep in solution. A complex here has one central atom, and is given in its lowest form found, with whatever number of bound waters that has. Ions and ligands are crossed to fill series, so many of these species would really precipitate, polymerise or react further, or form too slowly to be seen, and none of that is considered.", "series": ["Binding of H₂PO₄⁻, to give M(III) with 1 × phosphate, at a net charge of +2", "Binding of L, with a charge of −1, to give La(III) with 1 × L, at a net charge of +2", "Binding of H₂PO₄⁻, to give La(III) with n × phosphate, at a net charge of +3 − n"], "method": {"solvent": "There are two models of the water, both inside a continuum. The fuller one gives each solute 12 explicit outer waters, beyond any that are bound to its centre. The other has no outer waters. The continuum has no hydrogen bonds, and hydrates small or highly charged ions too weakly, so without outer waters a reaction that neutralises charge is often too favourable by many powers of ten.", "structures": "The learned potential OrbMol-v2, with a cheap continuum and corrections from DFT, searched the number of bound waters, the donors, the protons' places, the shape and the conformation. The lowest forms were then relaxed in B3LYP-D4 by PySCF, in C-PCM water with SMD's radii, with def2-SVP on H to F, def2-TZVP on heavier atoms (less the main groups' f functions), and diffuse functions on N, chalcogens and halogens. They were ranked by their free energy in ωB97M-V, the main method, less 8 kJ/mol for each bound water, which is our estimate of its gain from outer waters. The lowest was given outer waters, as were any close second and any likely form with one or two more bound waters, which may last only among outer ones. The lowest of those was then taken, by that method and the potential's vibrations, or by DFT's own where those were in doubt. It's used in every method. The model with no outer waters uses the form from which that cluster was begun, which needn't be its own lowest. Except under its clusters, a species is described below as it is with no outer waters.", "outer_waters": "The learned potential searched about 250 arrangements of the outer waters on that form, and B3LYP-D4 relaxed the whole of the likeliest cluster in which the solute keeps its protons and ligands. Its vibrations are from one-sided differences of DFT's forces, less the potential's estimate of their anharmonic error. A solute X has the chemical potential of X(H₂O)₁₂, less that of (H₂O)₁₂ at a twelfth of the liquid's concentration. One minimum so stands for the liquid's many arrangements. Bound waters may come off as it relaxes, which leaves more than 12 outer ones, and those further ones are subtracted at water's own chemical potential. The solute's conformation isn't searched again among the waters, so it may keep an inner hydrogen bond that they would really open. A free ligand, or an ion with only water's ligands, usually has the mean of two or three independent searches. Any CCSD(T) value with outer waters is ωB97M-V's, plus what CCSD(T) changes in the reaction without them, in which each proton is for this counted as H₃O⁺ less H₂O. There is none if a species has another form among the waters.", "free_energies": "All methods share the terms for nuclear motion: a rigid rotor with B3LYP-D4's unscaled harmonic vibrations, from differences of its forces, with Grimme's free-rotor entropy for modes under about 100 cm⁻¹. Small imaginary wavenumbers, which waters' nearly free turns often give, count as real. The terms include the spin's multiplicity and the symmetry number, which for a complex and its clusters is that of its donors on the nearest ideal polyhedron, halved if it's chiral and its ligand isn't. A linear complex has the whole molecule's, if that is larger. Other forms, conformers and orbital degeneracy aren't counted. Solutes are at 1 mol/L, and water is the pure liquid.", "stand_ins": "So it searched again, with a closed-shell element standing in for the centre, for the forms and outer waters of [La(H₂O)₉]³⁺, and for the forms and outer waters of [La(H₂PO₄)(H₂O)₈]²⁺. DFT relaxed both results with the real element, and the second was taken if it was clearly lower or a new form.", "energies": "Final energies are single points by PySCF, in the def2-TZVPD basis with density fitting, in SMD's continuum of water at 25 °C, with SMD18's radii for Br and I and at least 2 Å for each metal. Elements past Kr have def2's scalar-relativistic core potentials, and there is no other relativity, no spin–orbit coupling and no counterpoise correction. The second continuum is C-PCM, with 1.2 times the van der Waals radii (1.32 Å for H, and at least 2.4 Å for metals) and no surface tensions. The values in a vacuum are on the same structures. There most ions with two or more negative charges don't bind their last electrons, which only the basis holds in.", "water": "With outer waters, a water molecule's chemical potential is the step from (H₂O)₁₂ to (H₂O)₁₃, by the means of about 16 searches of each. Without them, it's that of one molecule in the continuum, at 55.34 mol/L.", "properties": "Charges, spins and Wiberg's bond orders are of ωB97M-V's orbitals in SMD, in intrinsic atomic orbitals that are built on the free atoms' Hartree–Fock orbitals. The frontier levels are that calculation's too, where the lowest empty one is often a diffuse state, and the dipole is about the centre of mass.", "tests": "Of 464 species that were searched again with twice the starts, 13 came out over 14 kJ/mol lower with outer waters, which is 2.5 powers of ten in a constant, and 13 as much higher. The largest fall was 25 kJ/mol. Of 925 searches of outer waters on ions that had several, 1 ended over 25 kJ/mol above their middle one, or the lower of two. Such a stray is left out, but wouldn't be noticed in a complex with a ligand, which nearly always has only one. In 189 reactions with no outer waters, ωB97M-V/def2-QZVPPD was 2.9 kJ/mol from the main method on average (4.2% of their free energies' mean size). In 189 reactions with no outer waters, ωB97M-V by Psi4 was 0.9 kJ/mol from the main method on average (1.3% of their free energies' mean size).", "runs": "The runs below include those on rival forms, whose warnings needn't apply to the forms that are used."}, "results": [{"model": "with 12 outer waters", "equation": "[La(H₂O)₉]³⁺ + H₂PO₄⁻ ⇌ [La(H₂PO₄)(H₂O)₈]²⁺ + H₂O", "known_error": "Against 553 binding constants that were measured, or follow from measured constants, ωB97M-V's values with 12 outer waters were 2.5 powers of ten off on average (50% of their mean size), with a mean error of +1.8. The other methods' average misses were: PBE0-D3(BJ) 3.3, r²SCAN-D4 2.9, CCSD(T) 2.5 (on 131). Between like-charged cases that differ only in the ion or the ligand, the 2741 changes were off by 67% of their measured mean size, and 92% of the 1754 of a power of ten or more had the right sign. Within one oxidation state, the 2708 changes were off by 67% of their measured mean size, and 92% of the 1736 of a power of ten or more had the right sign. The check of ωB97M-V, whose marks were 2 powers of ten, 50% and 85%, was missed. For the 270 with a ligand that we class, like this one, as binding by one donor, the mean error was +0.3, with a standard deviation of 1.9. For the 51 with this case's charges, the mean error was +0.3, with a standard deviation of 2.1. For the 10 with this ion, the mean error was +0.7, with a standard deviation of 3.6. For the 30 with this ligand, the mean error was −0.5, with a standard deviation of 2.0.", "scatter": "Independent searches of one solute's outer waters scatter by about 6 kJ/mol, which here is a standard deviation of about 1.4 in the value.", "log₁₀ K of binding": {"ωB97M-V": 1.4, "PBE0-D3(BJ)": 2.4, "r²SCAN-D4": 1.2}, "agreement": "The 3 methods agree in sign, and span 1.2, or 86% of ωB97M-V's value. They share the structures and the model of the water, whose errors aren't in that spread."}, {"model": "with no outer waters", "equation": "[La(H₂O)₉]³⁺ + H₂PO₄⁻ ⇌ [La(H₂PO₄)(H₂O)₈]²⁺ + H₂O", "known_error": "Against 553 binding constants that were measured, or follow from measured constants, ωB97M-V's values with no outer waters were 9.3 powers of ten off on average (185% of their mean size), with a mean error of +9.3. The other methods' average misses were: PBE0-D3(BJ) 10.0, r²SCAN-D4 10.1, LC-ωPBE-D3(BJ) 10.4, CCSD(T) 9.1 (on 188). Between like-charged cases that differ only in the ion or the ligand, the 2741 changes were off by 121% of their measured mean size, and 93% of the 1754 of a power of ten or more had the right sign. Within one oxidation state, the 2708 changes were off by 120% of their measured mean size, and 93% of the 1736 of a power of ten or more had the right sign. The check of ωB97M-V, whose marks were 2 powers of ten, 50% and 85%, was missed. For the 270 with a ligand that we class, like this one, as binding by one donor, the mean error was +6.9, with a standard deviation of 5.1. For the 51 with this case's charges, the mean error was +10.5, with a standard deviation of 5.4. For the 10 with this ion, the mean error was +6.9, with a standard deviation of 5.5. For the 30 with this ligand, the mean error was +6.5, with a standard deviation of 3.8.", "log₁₀ K of binding": {"ωB97M-V": 4.1, "PBE0-D3(BJ)": 4.6, "r²SCAN-D4": 4.5, "LC-ωPBE-D3(BJ)": 4.1}, "agreement": "The 4 methods agree in sign, and span 0.5, or 12% of ωB97M-V's value. They share the structures and the model of the water, whose errors aren't in that spread.", "in_another_continuum": {"ωB97M-V in C-PCM": 9.2}}], "free_energy's_parts_kJ_per_mol": {"ωB97M-V energy in a vacuum": -1188.4, "ωB97M-V SMD solvation": 1126.1, "B3LYP-D4 nuclear motion, with spin and symmetry": 39.1, "total with no outer waters": -23.1, "ωB97M-V change to the model with outer waters": 15.1, "total with 12 outer waters": -8.0}, "species": [{"species": "[La(H₂O)₉]³⁺", "spin": "singlet", "coordination_number": 9, "shape": "tricapped trigonal prismatic", "bonds_to_the_centre": [{"donor": "H₂O", "B3LYP-D4_lengths_Å": [2.641, 2.646, 2.65, 2.651, 2.655, 2.655, 2.656, 2.662, 2.664], "ωB97M-V_bond_orders": [0.26, 0.25, 0.25, 0.25, 0.25, 0.25, 0.24, 0.24, 0.24]}], "ωB97M-V_charges_e": {"La": 1.75, "H₂O, on average": 0.14}, "most_positive_proton": {"on": "O", "ωB97M-V_charge_e": 0.426, "B3LYP-D4_bond_length_Å": 0.97}, "ωB97M-V_levels_eV": {"highest filled": -12.187, "lowest empty": 0.184}, "ωB97M-V_dipole_D": 1.79, "ωB97M-V_SMD_solvation_energy_kJ_per_mol": -1807.2, "B3LYP-D4_zero_point_energy_kJ_per_mol": 554.2, "symmetry_number": 6, "searched": {"relaxations by the learned potential": 528, "constitutions ranked by DFT": 21, "forms that DFT began to relax": 13}, "other_forms": [{"form": "[La(H₂O)₈]³⁺", "spin": "singlet", "shape": "square antiprismatic", "donors": {"H₂O": 8}, "free_energy_above_it_with_no_outer_waters_kJ_per_mol": {"ωB97M-V": 7.3, "PBE0-D3(BJ)": 3.0, "r²SCAN-D4": 10.3, "LC-ωPBE-D3(BJ)": 1.9}}, {"form": "[La(H₂O)₁₀]³⁺", "spin": "singlet", "shape": "bicapped square antiprismatic", "donors": {"H₂O": 10}, "free_energy_above_it_with_no_outer_waters_kJ_per_mol": {"ωB97M-V": 26.3, "PBE0-D3(BJ)": 30.6, "r²SCAN-D4": 25.0, "LC-ωPBE-D3(BJ)": 33.5}}], "forms_compared_with_outer_waters": {"about": "Each is from its own search, and as DFT left it. Their free energies are by ωB97M-V and the learned potential's vibrations, and are unsure by about 10 kJ/mol. ", "forms": [{"form": "[La(H₂O)₉]³⁺", "spin": "singlet", "shape": "capped square antiprismatic", "donors": {"H₂O": 9}, "free_energy_kJ_per_mol": 0}, {"form": "[La(H₂O)₈]³⁺", "spin": "singlet", "shape": "dodecahedral", "donors": {"H₂O": 8}, "free_energy_kJ_per_mol": 6}]}, "its_clusters_with_outer_waters": [{"hydrogen_bonds_given_to_the_outer_waters": 17, "hydrogen_bonds_taken_from_them": 7, "ωB97M-V_charge_on_them_e": 0.63, "B3LYP-D4_bonds_to_the_centre_Å": {"H₂O": [2.608, 2.65, 2.668, 2.682, 2.689, 2.706, 2.726, 2.734, 2.77]}, "ωB97M-V_chemical_potential_less_that_with_no_outer_waters_kJ_per_mol": 7.0}, {"hydrogen_bonds_given_to_the_outer_waters": 17, "hydrogen_bonds_taken_from_them": 4, "ωB97M-V_charge_on_them_e": 0.75, "B3LYP-D4_bonds_to_the_centre_Å": {"H₂O": [2.608, 2.616, 2.645, 2.663, 2.668, 2.675, 2.704, 2.715, 2.719]}, "ωB97M-V_chemical_potential_less_that_with_no_outer_waters_kJ_per_mol": -7.0}]}, {"species": "H₂PO₄⁻", "spin": "singlet", "the_ligands'_movable_protons_are_on": {"phosphoryl O": 2}, "most_positive_proton": {"on": "O", "ωB97M-V_charge_e": 0.425, "B3LYP-D4_bond_length_Å": 0.972}, "ωB97M-V_most_negative_donor's_charge_e": -1.15, "ωB97M-V_levels_eV": {"highest filled": -10.237, "lowest empty": 0.925}, "ωB97M-V_dipole_D": 7.3, "ωB97M-V_SMD_solvation_energy_kJ_per_mol": -314.3, "B3LYP-D4_zero_point_energy_kJ_per_mol": 95.9, "symmetry_number": 1, "searched": {"relaxations by the learned potential": 176, "constitutions ranked by DFT": 1, "forms that DFT began to relax": 2}, "its_clusters_with_outer_waters": [{"hydrogen_bonds_given_to_the_outer_waters": 2, "hydrogen_bonds_taken_from_them": 7, "ωB97M-V_charge_on_them_e": -0.21, "ωB97M-V_chemical_potential_less_that_with_no_outer_waters_kJ_per_mol": -25.5}, {"hydrogen_bonds_given_to_the_outer_waters": 2, "hydrogen_bonds_taken_from_them": 8, "ωB97M-V_charge_on_them_e": -0.24, "ωB97M-V_chemical_potential_less_that_with_no_outer_waters_kJ_per_mol": -30.9}, {"hydrogen_bonds_given_to_the_outer_waters": 2, "hydrogen_bonds_taken_from_them": 6, "ωB97M-V_charge_on_them_e": -0.21, "ωB97M-V_chemical_potential_less_that_with_no_outer_waters_kJ_per_mol": -27.9}]}, {"species": "[La(H₂PO₄)(H₂O)₈]²⁺", "spin": "singlet", "coordination_number": 9, "shape": "tricapped trigonal prismatic", "bonds_to_the_centre": [{"donor": "phosphoryl O of H₂PO₄", "B3LYP-D4_lengths_Å": [2.538], "ωB97M-V_bond_orders": [0.35]}, {"donor": "H₂O", "B3LYP-D4_lengths_Å": [2.654, 2.655, 2.664, 2.667, 2.668, 2.677, 2.691, 2.697], "ωB97M-V_bond_orders": [0.25, 0.25, 0.24, 0.24, 0.24, 0.24, 0.23, 0.23]}], "ωB97M-V_charges_e": {"La": 1.7, "H₂PO₄": -0.66, "H₂O, on average": 0.12}, "the_ligands'_movable_protons_are_on": {"phosphoryl O": 2}, "most_positive_proton": {"on": "O", "ωB97M-V_charge_e": 0.437, "B3LYP-D4_bond_length_Å": 0.973}, "ωB97M-V_levels_eV": {"highest filled": -10.841, "lowest empty": 0.267}, "ωB97M-V_dipole_D": 16.84, "ωB97M-V_SMD_solvation_energy_kJ_per_mol": -964.6, "B3LYP-D4_zero_point_energy_kJ_per_mol": 601.6, "symmetry_number": 1, "searched": {"relaxations by the learned potential": 1320, "constitutions ranked by DFT": 154, "forms that DFT began to relax": 24}, "other_forms": [{"form": "[La(H₂PO₄)(H₂O)₇]²⁺", "spin": "singlet", "shape": "square antiprismatic", "donors": {"phosphoryl O of H₂PO₄": 1, "H₂O": 7}, "the_ligands'_movable_protons_are_on": {"phosphoryl O": 2}, "free_energy_above_it_with_no_outer_waters_kJ_per_mol": {"ωB97M-V": -1.2, "PBE0-D3(BJ)": -5.3, "r²SCAN-D4": 1.4, "LC-ωPBE-D3(BJ)": -6.6}}, {"form": "[La(H₂PO₄)(H₂O)₈]²⁺", "spin": "singlet", "shape": "tricapped trigonal prismatic", "donors": {"phosphoryl OH of H₂PO₄": 1, "H₂O": 8}, "the_ligands'_movable_protons_are_on": {"phosphoryl O, bound to the centre": 1, "phosphoryl O": 1}, "free_energy_above_it_with_no_outer_waters_kJ_per_mol": {"ωB97M-V": 15.1, "PBE0-D3(BJ)": 13.0, "r²SCAN-D4": 13.4, "LC-ωPBE-D3(BJ)": 14.0}}], "B3LYP-D4_harmonic_wavenumbers_cm⁻¹": "35 37 46 51 69 73 75 82 88 92 101 105 110 111 116 120 126 132 137 142 150 155 170 177 190 199 204 208 210 222 236 240 245 254 263 264 274 282 295 305 322 325 344 369 371 374 386 389 397 416 429 434 463 475 486 495 665 793 821 867 993 1026 1083 1196 1558 1566 1566 1570 1576 1579 1586 1594 3358 3606 3746 3751 3754 3755 3761 3761 3762 3763 3810 3816 3834 3836 3840 3840 3841 3842", "B3LYP-D4_atoms_Å": "La 0.000 0.000 0.000; O -1.038 -1.215 -1.972; P -1.627 -0.699 -3.256; O -1.851 -1.890 -4.301; O -0.903 0.387 -3.983; O -3.113 -0.219 -2.832; O -1.814 -1.060 1.622; O 2.034 -0.649 -1.594; O 0.195 1.840 -1.921; O 1.384 -0.642 2.173; O -0.588 2.013 1.664; O 0.432 -2.627 0.173; O 2.119 1.618 0.368; O -2.479 1.010 -0.331; H -2.294 -2.674 -3.931; H -3.605 0.240 -3.535; H -2.696 -0.769 1.337; H -1.857 -2.028 1.647; H 2.539 0.115 -1.914; H 1.727 -1.101 -2.397; H -0.172 1.430 -2.744; H -0.354 2.623 -1.759; H 1.663 0.094 2.739; H 0.962 -1.278 2.772; H -1.421 1.923 2.154; H 0.081 2.212 2.337; H 1.370 -2.874 0.209; H 0.098 -3.027 -0.647; H 2.066 2.378 -0.234; H 2.215 2.003 1.253; H -2.517 1.977 -0.374; H -2.870 0.695 -1.170", "forms_compared_with_outer_waters": {"about": "Each is from its own search, and as DFT left it. Their free energies are by ωB97M-V and the learned potential's vibrations, and are unsure by about 10 kJ/mol. ", "forms": [{"form": "[La(H₂PO₄)(H₂O)₈]²⁺", "spin": "singlet", "shape": "capped square antiprismatic", "donors": {"phosphoryl O of H₂PO₄": 1, "H₂O": 8}, "the_ligands'_movable_protons_are_on": {"phosphoryl O": 2}, "free_energy_kJ_per_mol": 0}, {"form": "[La(H₂PO₄)(H₂O)₇]²⁺", "spin": "singlet", "shape": "dodecahedral", "donors": {"phosphoryl O of H₂PO₄": 1, "H₂O": 7}, "the_ligands'_movable_protons_are_on": {"phosphoryl O": 2}, "free_energy_kJ_per_mol": 6}]}, "its_clusters_with_outer_waters": [{"hydrogen_bonds_given_to_the_outer_waters": 11, "hydrogen_bonds_taken_from_them": 6, "ωB97M-V_charge_on_them_e": 0.46, "B3LYP-D4_bonds_to_the_centre_Å": {"phosphoryl O of H₂PO₄": [2.541], "H₂O": [2.601, 2.632, 2.643, 2.66, 2.674, 2.716, 2.744, 2.781]}, "ωB97M-V_chemical_potential_less_that_with_no_outer_waters_kJ_per_mol": -22.0}], "the_first_cluster's_B3LYP-D4_atoms_Å": "La 0.000 0.000 0.000; O -0.765 -1.524 -1.883; P -1.356 -1.275 -3.246; O -1.626 -2.633 -4.009; O -0.540 -0.384 -4.153; O -2.796 -0.629 -2.973; O -1.876 -1.549 1.033; O 2.340 -0.517 -1.155; O 0.308 1.540 -2.250; O 1.171 -0.621 2.274; O -1.214 1.490 1.859; O 0.769 -2.672 0.067; O 1.696 1.877 0.610; O -2.394 1.013 -0.788; H -2.177 -3.294 -3.475; H -3.319 -0.312 -3.791; H -2.405 -1.061 1.682; H -2.530 -1.838 0.347; H 2.932 0.249 -1.103; H 2.271 -0.712 -2.126; H 0.016 1.008 -3.023; H -0.327 2.283 -2.152; H 1.034 0.074 2.959; H 0.868 -1.450 2.674; H -2.155 1.249 1.989; H -0.760 1.448 2.732; H 1.708 -2.628 -0.176; H 0.306 -2.809 -0.781; H 2.178 2.261 -0.156; H 1.633 2.575 1.297; H -2.211 1.937 -1.082; H -2.661 0.524 -1.595; O -4.054 0.184 -5.081; H -3.283 0.468 -5.639; H -4.567 0.991 -4.916; O -3.785 -2.236 -0.817; H -3.654 -1.574 -1.523; H -4.569 -1.932 -0.296; O 2.120 -1.009 -3.821; H 2.675 -0.400 -4.329; H 1.190 -0.752 -4.033; O -1.023 4.114 1.141; H -1.188 3.177 1.420; H -1.740 4.634 1.535; O 2.824 2.503 -1.828; H 1.944 2.216 -2.171; H 2.931 3.422 -2.116; O 0.580 1.515 3.910; H 0.471 1.565 4.871; H 0.932 2.388 3.617; O -3.113 -4.249 -2.564; H -3.434 -3.652 -1.845; H -2.593 -4.934 -2.116; O -1.714 0.689 -6.355; H -1.212 0.333 -5.578; H -1.458 1.621 -6.420; O -5.668 -1.218 0.877; H -6.478 -0.850 0.493; H -5.119 -0.434 1.123; O 1.309 3.788 2.571; H 0.504 4.154 2.134; H 1.902 4.536 2.740; O -1.484 3.499 -1.494; H -1.978 4.173 -1.983; H -1.313 3.869 -0.592; O -3.926 0.870 1.432; H -4.424 1.692 1.561; H -3.492 0.959 0.543"}], "run_times": ["a search by a learned potential (OrbMol-v2, with a cheap continuum), with single points by B3LYP-D4 in C-PCM water in PySCF, 3 runs (3 to 31 atoms): 18 to 610 s each on 8 vCPUs (AMD EPYC).", "relaxation of the likeliest forms by B3LYP-D4 in C-PCM water, in PySCF, 8 runs (23 to 31 atoms): 165 to 1,680 s each on 8 vCPUs (AMD EPYC, Intel Xeon).", "a search by a learned potential (OrbMol-v2, with a cheap continuum), with single points and forces by B3LYP-D4 in C-PCM water in PySCF (31 atoms): 472 s on 8 vCPUs (AMD EPYC).", "a search by a learned potential (OrbMol-v2, with a cheap continuum and a closed-shell stand-in for the centre), with single points by B3LYP-D4 in C-PCM water in PySCF (28 atoms): 480 s on 8 vCPUs (AMD EPYC).", "a search by a learned potential (OrbMol-v2, with a cheap continuum and a closed-shell stand-in for the centre), with single points and forces by B3LYP-D4 in C-PCM water in PySCF (31 atoms): 455 s on 8 vCPUs (Intel Xeon).", "relaxation of the likeliest forms by B3LYP-D4 in C-PCM water, in PySCF, 2 runs (3 to 7 atoms): 17 to 50 s each on 4 vCPUs (AMD EPYC).", "vibrations by B3LYP-D4 in C-PCM water, in PySCF, 2 runs (3 to 7 atoms): 5 to 67 s each on 4 vCPUs (AMD EPYC).", "def2-TZVPD single points in PySCF, in four functionals in SMD water, and in ωB97M-V also in C-PCM and a vacuum, 8 runs (3 to 28 atoms): 11 to 1,209 s each on 4 vCPUs (AMD EPYC, Intel Xeon).", "def2-TZVPD single points in PySCF, with no result as it ran out of memory, 2 runs: 41 to 49 s each on 4 vCPUs (AMD EPYC, Intel Xeon).", "def2-TZVPD single points in PySCF, in four functionals in SMD water, and in ωB97M-V also in C-PCM and a vacuum, 7 runs (29 to 32 atoms): 718 to 989 s each on 8 vCPUs (AMD EPYC, Intel Xeon).", "vibrations by B3LYP-D4 in C-PCM water, in PySCF, 5 runs (25 to 31 atoms): 797 to 1,864 s each on 16 vCPUs (AMD EPYC, Intel Xeon).", "a search of outer waters by a learned potential (OrbMol-v2, with a cheap continuum), 9 runs (43 to 68 atoms): 651 to 1,562 s each on 32 vCPUs (AMD EPYC, Intel Xeon).", "relaxation with outer waters by B3LYP-D4 in C-PCM water, in PySCF, 11 runs (43 to 64 atoms): 320 to 1,263 s each on 16 vCPUs (AMD EPYC, Intel Xeon).", "a search of outer waters by a learned potential (OrbMol-v2, with a cheap continuum), with a closed-shell stand-in for the centre, 6 runs (61 to 68 atoms): 1,634 to 3,139 s each on 32 vCPUs (AMD EPYC).", "def2-TZVPD single points in PySCF, in three functionals in SMD water, 6 runs (61 to 68 atoms): 777 to 1,517 s each on 32 vCPUs (AMD EPYC, Intel Xeon).", "vibrations with outer waters by B3LYP-D4 in C-PCM water, in PySCF, 14 runs (43 to 68 atoms): 1,238 to 3,502 s each on 32 vCPUs (AMD EPYC, Intel Xeon).", "def2-TZVPD single points in PySCF, in three functionals in SMD water, 3 runs (43 atoms): 411 to 801 s each on 16 vCPUs (AMD EPYC).", "a search by a learned potential (OrbMol-v2, with a cheap continuum), with single points by B3LYP-D4 in C-PCM water in PySCF (35 atoms): 1,042 s on 16 vCPUs (AMD EPYC).", "relaxation of the likeliest forms by B3LYP-D4 in C-PCM water, in PySCF, 3 runs (32 to 35 atoms): 533 to 2,608 s each on 16 vCPUs (AMD EPYC, Intel Xeon).", "a search by a learned potential (OrbMol-v2, with a cheap continuum), with single points and forces by B3LYP-D4 in C-PCM water in PySCF, 2 runs (32 to 35 atoms): 818 to 892 s each on 16 vCPUs (AMD EPYC, Intel Xeon).", "a search by a learned potential (OrbMol-v2, with a cheap continuum and a closed-shell stand-in for the centre), with single points by B3LYP-D4 in C-PCM water in PySCF (32 atoms): 760 s on 16 vCPUs (AMD EPYC).", "a search by a learned potential (OrbMol-v2, with a cheap continuum and a closed-shell stand-in for the centre), with single points and forces by B3LYP-D4 in C-PCM water in PySCF, 2 runs (32 atoms): 1,076 to 1,302 s each on 16 vCPUs (AMD EPYC).", "vibrations by B3LYP-D4 in C-PCM water, in PySCF, 2 runs (32 atoms): 933 to 1,122 s each on 32 vCPUs (AMD EPYC, Intel Xeon).", "relaxation with outer waters by B3LYP-D4 in C-PCM water, in PySCF, 4 runs (65 to 68 atoms): 822 to 1,602 s each on 32 vCPUs (AMD EPYC, Intel Xeon)."]}